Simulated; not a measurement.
{"formula": "TcCl3", "space_group": "C2/m", "property": "a calculation that gave no result", "of": {"calculation": "the electrons' response", "settings": {"functional": "hse06"}}, "method": {"name": "the electrons' response in HSE06, for the crystal as relaxed in r²SCAN+rVV10", "program": "dft"}, "notes": ["The remaining notes are on the crystal's structure and ground state.", "A real form can lie above another if it is made at high pressure or temperature. DFT can also misrank two forms, as r²SCAN puts rutile above anatase, and hcp Co above bcc.", "Without a U, the gap in r²SCAN+rVV10 of a compound with moments on an open d shell can be several times too narrow.", "r²SCAN+rVV10 can choose the wrong magnetic order, or give one to a crystal that really has none."], "caution": "The crystal's structure or ground state is in some doubt; see the notes after the results.", "structure": {"cell": {"a": 6.027, "b": 9.573, "c": 6.208, "beta": 107.9}, "sites": [["Tc", "4g", 0, 0.1408, 0], ["Cl", "4i", 0.249, 0, 0.2695], ["Cl", "8j", 0.2349, 0.3306, 0.2201]], "relaxed_in": "r²SCAN+rVV10", "starting_structure": "a measured one from the Crystallography Open Database"}, "ground_state": {"method": "r²SCAN+rVV10", "program": "dft", "energy_above_hull_meV_per_atom": 18, "magnetic_order": "antiferromagnetic", "kind_of_order_is_decided_in_this_method": false}, "notes_on_the_results": {"notes": ["The electrons, or their response, did not reach self-consistency.", "The remaining notes are on the crystal's structure and ground state.", "The crystal lies 18 meV per atom above another structure of this formula, a measured one (COD 4103494) in space group R-3m.", "The magnetic order is undecided, since the lowest states are too close to rank with confidence."]}, "run_times": {"this_calculation": ["HSE06 single point (16 atoms, 32 k-points, spin-polarised): 76 s on 16 vCPUs (Intel Xeon).", "HSE06 DFPT permittivity and Born charges with their ground state, stopped by an error, 2 runs (16 atoms, 32 k-points, spin-polarised): 13 min each on 32 vCPUs (Intel Xeon).", "Together these used 14 vCPU-hours."]}}